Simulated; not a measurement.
{"formula": "KH3PO3F", "space_group": "P2_1/c", "property": "large polarons", "method": {"name": "r²SCAN, by Fröhlich's model and Feynman's solution of it, from the band masses, the Born charges and the vibrations at Γ", "program": "dft", "known_error": "In our tests on six simple semiconductors and halides, the electrons' coupling lay within 20% of the value that follows from measurements in five (listed by Devreese, arXiv:cond-mat/0004497) and was half of it in CuCl (whose measured phonon we took from memory), and holes, edges of d or f bands and compounds of Pb, Bi or Po weren't tested."}, "notes": ["Masses are in electron masses, at the polar phonons' energy from each band edge, and α is the Fröhlich coupling. The model leaves out short-range forces, which can trap a carrier whatever its α.", "Here k is in the reciprocal vectors of the cell that is given.", "The remaining notes are on the crystal's structure and ground state.", "The gap in r²SCAN is typically 20 to 30% too narrow, by our tests."], "values": {"electron_frohlich_coupling": 7.42, "electron_polaron_binding_meV": null, "electron_polaron_mass_m_e": null, "hole_frohlich_coupling": 15.5, "hole_polaron_binding_meV": null, "hole_polaron_mass_m_e": null, "mean_longitudinal_polar_phonon_meV": 57}, "structure": {"cell": {"a": 6.489, "b": 10.817, "c": 7.768, "beta": 125.33}, "sites": [["K", "4e", 0.059, 0.1833, 0.4492], ["H", "4e", 0.2781, 0.0343, 0.8741], ["H", "4e", 0.2844, 0.5586, 0.7334], ["H", "4e", 0.418, 0.7197, 0.0548], ["P", "4e", 0.3968, 0.0425, 0.2062], ["O", "4e", 0.2241, 0.0713, 0.9623], ["O", "4e", 0.337, 0.5095, 0.2177], ["O", "4e", 0.3709, 0.1526, 0.3142], ["F", "4e", 0.255, 0.7303, 0.4569]], "relaxed_in": "r²SCAN", "starting_structure": "a measured one from the Crystallography Open Database"}, "ground_state": {"method": "r²SCAN", "program": "dft", "energy_above_hull_meV_per_atom": 14, "magnetic_order": "none"}, "notes_on_the_results": {"notes": ["ε∞ is 2.12 and ε₀ is 4.80, and 1/ε∞ − 1/ε₀, as a mean over directions, is 0.262. The longitudinal polar modes that screen most lie between 18 and 274 meV. One mean stands for them only roughly.", "Electrons, at a point near k = (0.17, 0.06, −0.17): the conductivity mass is 2.3, and α uses ⟨√m⟩² = 2.5. Summed over the polar modes, α is 7.42, and with a mean phonon of 57 meV the length √(ħ/2mω) is 5.2 Å. The polaron is bound by 494 meV, and its mass is 70. With the band's anisotropy, the coupling adds to the polaron's mass, to first order, as α = 9.66 would in a round band. By direction and band, the masses run from about 0.93 to 8.4 or more, so one mass stands for them only roughly. The polaron's binding and mass count as no value, since so strongly coupled a carrier may well trap itself and hop, which a large polaron's model doesn't describe.", "Holes, at Γ: the conductivity mass is 17, and α uses ⟨√m⟩² = 11. Summed over the polar modes, α is 15.52, and with a mean phonon of 57 meV the length √(ħ/2mω) is 2.4 Å. The polaron is bound by 1620 meV, and its mass is 16000. The polaron's binding and mass count as no value, since so strongly coupled a carrier may well trap itself and hop, which a large polaron's model doesn't describe. Many carriers would lie further from the edge than the band was followed, so the conductivity mass and the polaron's mass are rough.", "Each band within 0.12 eV of an edge is calculated out to 0.4 Å⁻¹ from it, and interpolated smoothly between the calculated directions. The conductivity mass is from the carriers' mean squared speed in those bands, by Boltzmann's weights. Their kT is set to two fifths of the phonons' energy, so that a parabolic band's current would be carried at that energy.", "For the coupling and the range of masses, a band is taken as a parabola in each direction, which understates α and the polaron's mass where it flattens further out. Where it doesn't reach the phonons' energy, the parabola is fitted where it comes nearest to that, and is rough. In the coupling, a split-off band counts by its Boltzmann factor at 300 K, or is left out if it's over 0.04 eV away and flat in some direction. A polaron's mass is the conductivity mass times the factor that Feynman's whole solution gives for the ellipsoid that best fits its band."]}, "run_times": {"this_property": ["r²SCAN DFPT Γ-point phonons, permittivity and Born charges with their ground state (36 atoms, 24 k-points, further k-points of its own for the field's response): 70 s on 16 vCPUs (AMD EPYC).", "r²SCAN single point with band energies, 2 runs (36 atoms, 24 k-points): 18 s (bands at 105 k-points) and 37 s (bands at 393 k-points) on 16 vCPUs (AMD EPYC).", "r²SCAN single point with band energies (36 atoms, 24 k-points, bands at 1 k-point): 15 s on 4 vCPUs (AMD EPYC).", "Together these used 34 vCPU-minutes."]}}